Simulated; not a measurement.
{"step": "Ru(acac)2(CO)2* + O* → Ru(acac)2(CO)* + CO2*", "covered_by": "O*, 10 in the cell, or 5.9 a nm²", "abbreviations": {"acac": "acetylacetonate, C5H7O2"}, "face": "Ru(10-15)", "about": "Part of a network of reactions for the thermal atomic layer deposition of Ru on itself. The slab was cut from the crystal at rev-vdW-DF2's lattice (a = 2.711, c = 4.276 Å), and is 7.2 Å thick, with its lowest 50% of atoms held. It has narrow (0001) terraces, between steps of both close-packed sorts. In rev-vdW-DF2's tests of this slab with Cl, CO and an adatom, a finer k-mesh than the energies' moved an energy of adsorption by up to 0.01 eV (0.6%), a wider cell (where the site was the same) by 0.01 eV (0.6%), and more held layers by 0.13 eV (7.0%), where the percentages are of those energies' mean size.", "method": "Plane-wave PAW DFT in our DFT code. rev-vdW-DF2 made the structures and vibrations, from starts that learned potentials proposed, and r²SCAN+rVV10, optB88-vdW and RPBE are single points on those structures. optB88-vdW is close kin to rev-vdW-DF2, so their agreement shows little. RPBE has no dispersion, so it binds large fragments too weakly, to the slab and to each other. A star marks what is adsorbed. Energies are electronic, with no zero-point energy unless they say so. PET-MAD ran with D3 dispersion. The slab is Ru100, with its lowest 50 atoms held, in a cell of 1.69 nm² by 27.5 Å, with a dipole correction. Its k-mesh is 2×2 shifted for structures and 2×2 shifted for energies, which are extrapolated from a Gaussian smearing of 0.2 eV. Each energy had a search for lower electronic states. rev-vdW-DF2's also tested for a magnet, and the other methods have spin only where it found one. In a bond or a structure the slab's atoms are marked (s) and the layer's (l), and z is from the slab's highest atom under the layer alone. Atoms count as bonded within 1.22 times the sum of their covalent radii plus 0.1 Å, and hollows of different stacking aren't told apart. Wavenumbers are with the slab held still, so by the reduced mass the stretch of a bond to one of its atoms is too low, by up to about half where that atom is much the lighter. The layer is held still too, so the stretch of a heavy atom's bond to one of its light atoms can be several times too low. The layer's copies are spectators, and whatever the equation names is added to them. Every structure has that same count, which stay whole on the slab but are arranged anew, and its energy is taken against the layer alone, as its own search arranged it, which needn't be the lowest way. What is added can squeeze the spectators into the rest of a small cell, which can cost more than on a wide face at this coverage. Only a metal atom that is added, bare or in a complex, may bond to spectators, and not if one of its ligands is their like. Any other bond to one counts as another species, and so as another step. Whether such a layer would form, or last at a process's temperature, isn't tested here. Each reactant and product is at its lowest found, in a cell of its own with the whole layer. But Ru(acac)2(CO)2* was sought by landing the free molecule, so a lower form may lie behind a barrier. A path may pass through such a form, and the values still count from the given one.", "the_layer_alone_in_rev-vdW-DF2": {"copies_by_their_bonds": {"O to 3 Ru": 8, "O to 2 Ru": 2}}, "search": "The learned potential PET-MAD began 36 scans and 80 guesses with the bonds half made, and refined the lowest. DFT tried 2 of its lowest paths, and a lower one may exist. Moves between sites, of the spectators too, are taken to be faster than the step.", "known_errors": ["Against 15 barriers of small molecules on Ru, Rh, Ir and NiAl, derived from measurements (three are those of functionals that match molecular beams, one of them RPBE), the mean absolute error was 0.41 eV (46% of the mean size) in rev-vdW-DF2, 0.50 (55%) in r²SCAN+rVV10, 0.35 (39%) in optB88-vdW and 0.16 (18%) in RPBE. On average rev-vdW-DF2 put the 7 from the gas 0.56 eV (77%) too low, the 5 splittings on the surface 0.29 eV (31%) too low and the 3 recombinations 0.28 eV (22%) too high. In rev-vdW-DF2, 29 differences between them of over 0.2 eV (0.87 on average) were 58% off, and 86% had the right sign. So rev-vdW-DF2 missed our pass mark (0.2 eV and 25%, with differences under 50% off and 85% right in sign). RPBE met it. Trends between faces are barely tested. No measured case had a halogen, a precursor or a large ligand, or was on Mo or a silicide.", "In all 26 whole reactions that were checked against tabulated enthalpies (of metal halides, carbonyls and RuO₄), all four methods put the way from the gaseous precursor to the film too far uphill, by a mean 1.6 to 1.9 eV a molecule (47% to 57% of the mean size). Their spread doesn't show this error, and how it's shared among the steps is unknown.", "That check is of clean faces. Among spectators only two values were checked, water's binding among O on Ru and CO's barrier to burning among O on Rh (with 0.44 of a layer, against the measured 0.5), and the mean absolute error was 0.18 eV (20% of the mean size) in rev-vdW-DF2, 0.33 (37%) in r²SCAN+rVV10, 0.18 (21%) in optB88-vdW and 0.27 (30%) in RPBE. These are too few for a pass.", "A lower arrangement may exist. A fragment that is no step's reactant has seldom had such a start.", "Of 161 random states and tops on covered faces, a search twice as long from another seed found one lower by over 0.1 eV for 29 (18%), by 1.12 eV at most, and only a higher one for 25. It found one for 1 of the 2 that had none.", "In 14 random cases with no spin in the narrower cells, VASP's r²SCAN+rVV10 gave the saddles' heights over their two ends within 0.008 eV of this program's on average (1.0% of their mean size), and 0.04 eV at worst."], "outcome": "The top is a saddle that was converged on DFT's forces, with a negative curvature along its mode. DFT relaxations from its two sides gave the structures before and after it. Those could stop at 0.05 eV/Å, so either may be a shelf and no true minimum. It's the highest point of a path of several stages, not all of which DFT followed.", "rates": {"about": "By transition-state theory, at kT/h over the highest in free energy of the top and the two sides, with no tunnelling, diffusion or count of equivalent paths. Where two fragments meet, a constant is per site, and is to be multiplied by both coverages. The adsorbate's atoms vibrate harmonically on a rigid slab, with imaginary modes and those under 50 cm⁻¹ raised to that, which understates the entropy of what is loosely bound. They leave out the layer's own vibrations and the entropy of its arrangements. The products apart have no energy here, so no rise to them is counted.", "°C": [200, 300, 400]}, "in_rev-vdW-DF2": {"apart": {"Ru(acac)2(CO)2*": "Ru to 1 Ru; O to 1 Ru (×3); C to 2 Ru; C to 1 Ru", "O*": "O to 3 Ru"}, "along_the_path": {"before": {"eV_against_the_top_on_the_structures_mesh": -0.25, "parting_Ru1–C32_Å": 2.11, "forming_C32–O34_Å": 1.27, "bonded": "Ru to 1 Ru; O to 1 Ru (×5); C to 1 Ru (×2)"}, "top": {"eV_against_the_top_on_the_structures_mesh": 0.0, "parting_Ru1–C32_Å": 2.67, "forming_C32–O34_Å": 1.21, "bonded": "Ru to 1 Ru; O to 1 Ru (×5); C to 1 Ru (×2)"}, "after": {"eV_against_the_top_on_the_structures_mesh": -1.39, "parting_Ru1–C32_Å": 5.86, "forming_C32–O34_Å": 1.17, "bonded": "Ru to 1 Ru; O to 1 Ru (×3); C to 1 Ru (×2)"}}, "at_the_top": {"bonds_to_the_slab_Å": {"Ru1–Ru(s)": [2.79], "O7–Ru(s)": [2.17], "C8–Ru(s)": [2.26], "C10–Ru(s)": [2.36], "O15–Ru(s)": [2.14], "O29–Ru(s)": [2.25], "O33–Ru(s)": [2.14], "O34–Ru(s)": [2.28]}, "own_bonds_Å": {"C2–C6": 1.49, "Ru1–O7": 2.16, "C6–O7": 1.32, "C6–C8": 1.41, "C8–C10": 1.45, "C10–C11": 1.51, "Ru1–O15": 2.06, "C10–O15": 1.36, "C16–C20": 1.51, "Ru1–O21": 2.14, "C20–O21": 1.27, "C20–C22": 1.42, "C22–C24": 1.38, "C24–C25": 1.49, "Ru1–O29": 2.1, "C24–O29": 1.33, "Ru1–C30": 1.84, "C30–O31": 1.17, "C32–O33": 1.23, "C32–O34": 1.21}, "bader_charge_e": -0.79, "bader_charges_e": {"Ru1": 1.08, "C2": 0.01, "C6": 0.66, "O7": -1.12, "C8": -0.12, "C10": 0.46, "C11": 0.03, "O15": -1.03, "C16": 0.01, "C20": 0.79, "O21": -1.07, "C22": -0.02, "C24": 0.63, "C25": 0.01, "O29": -1.08, "C30": 0.91, "O31": -1.09, "C32": 1.77, "O33": -1.12, "O34": -1.09}, "work_function_eV": {"the_layer_alone": 5.87, "with_it": 4.68}, "wavenumbers_cm-1": "81i 17 47 54 59 71 82 93 101 106 118 124 134 145 156 165 177 180 197 201 207 223 226 234 247 253 258 288 299 304 324 351 369 396 416 426 435 474 483 524 539 541 550 563 595 607 637 641 670 797 814 853 889 895 928 934 977 996 998 1001 1004 1007 1018 1109 1165 1176 1205 1237 1249 1285 1316 1336 1339 1351 1356 1361 1399 1410 1413 1417 1423 1429 1432 1459 1486 1556 1777 1914 2667 2919 2935 2951 2968 2990 3005 3010 3049 3053 3058 3062 3063 3101", "to_the_nearest_spectators_Å": ["H14–O(l) 2.27", "H28–O(l) 2.53", "H3–O(l) 2.70"], "structure_Å": "Ru1 0.00 0.00 1.75; C2 2.35 -3.56 1.95; H3 1.46 -3.93 2.49; H4 2.42 -4.20 1.04; H5 3.27 -3.74 2.53; C6 2.17 -2.12 1.61; O7 1.01 -1.79 1.07; C8 3.15 -1.18 1.97; H9 3.97 -1.57 2.57; C10 3.05 0.26 1.93; C11 3.98 1.02 2.85; H12 4.99 0.60 2.81; H13 3.59 0.92 3.88; H14 4.02 2.08 2.59; O15 1.86 0.89 1.69; C16 0.35 -2.27 5.51; H17 0.31 -3.37 5.42; H18 -0.24 -2.00 6.39; H19 1.39 -1.95 5.65; C20 -0.22 -1.64 4.27; O21 0.59 -0.95 3.57; C22 -1.60 -1.86 4.00; H23 -2.14 -2.39 4.79; C24 -2.33 -1.61 2.85; C25 -3.77 -2.02 2.74; H26 -3.88 -2.79 1.97; H27 -4.14 -2.42 3.69; H28 -4.38 -1.15 2.43; O29 -1.84 -1.02 1.77; C30 -0.85 1.14 2.93; O31 -1.37 1.58 3.88; C32 -0.54 2.61 1.49; O33 -1.66 2.84 1.05; O34 0.46 3.23 1.78; Ru(s) -0.61 0.04 -0.97; Ru(s) 0.66 -2.36 -1.00; Ru(s) 4.04 -0.61 -0.02; Ru(s) 2.65 1.82 -0.07; Ru(s) -1.86 -2.18 -0.15; Ru(s) -1.85 2.41 -1.05; Ru(s) 1.52 4.26 0.03; O(l) 3.04 3.44 1.06; O(l) -4.23 1.02 1.14; O(l) 0.01 -5.88 1.32"}}, "notes": ["Some of the clean face's values are from a cell of another width.", "The clean face's top is no saddle."], "doubts": ["Some of these results are doubtful; see the notes after them."], "notes_on_the_results": {"doubts": ["In rev-vdW-DF2 1 of 5 starts of Ru(acac)2(CO)2* on the clean face didn't stay as they were. The lowest of those became Ru(acac)2(CO)* + CO*, 0.40 eV below the given state, which may be short-lived.", "The new bond has already formed in the minimum before this top. DFT didn't follow the way there, so the barrier may be too low."]}, "run_times": ["a search for a fragment's layers with the learned potential PET-MAD (140 atoms): 4,876 s on 16 vCPUs (AMD EPYC).", "anneals by molecular dynamics, and relaxations with a learned potential, and not DFT (110 atoms): 48 s on one shared H100.", "relaxations with a learned potential, and not DFT (110 atoms): 1 s on one shared H100.", "rev-vdW-DF2 relaxation of a slab in our DFT code, 5 runs (110 atoms): 116 to 368 s each on 16 vCPUs (AMD EPYC, Intel Xeon).", "rev-vdW-DF2 single point on a slab in our DFT code, with a search for lower electronic states, 4 runs (110 to 144 atoms): 84 to 1,281 s each on 16 vCPUs (AMD EPYC, Intel Xeon).", "a search for a fragment's poses with the learned potential PET-MAD (133 atoms): 3,093 s on 16 vCPUs (AMD EPYC).", "a search for a step's saddles with the learned potential PET-MAD, 2 runs (134 to 144 atoms): 6,273 to 9,281 s each on 16 vCPUs (AMD EPYC, Intel Xeon).", "a search for a fragment's poses among spectators with the learned potential PET-MAD (143 atoms): 1,763 s on 16 vCPUs (AMD EPYC).", "rev-vdW-DF2 search for a saddle and its ends in our DFT code, with the learned potential PET-MAD choosing the steps (144 atoms): 3,176 s on 16 vCPUs (Intel Xeon).", "r²SCAN+rVV10 single point on a slab in our DFT code, with a search for lower electronic states, 2 runs (110 to 144 atoms): 303 to 416 s each on 16 vCPUs (AMD EPYC).", "optB88-vdW single point on a slab in our DFT code, with a search for lower electronic states, 2 runs (110 to 144 atoms): 92 to 210 s each on 16 vCPUs (AMD EPYC, Intel Xeon).", "RPBE single point on a slab in our DFT code, with a search for lower electronic states, 2 runs (110 to 144 atoms): 106 to 164 s each on 16 vCPUs (Intel Xeon).", "rev-vdW-DF2 force constants of an adsorbate by finite differences in our DFT code, 6 runs (144 atoms): 1,340 to 3,419 s each on 16 vCPUs (AMD EPYC, Intel Xeon)."]}